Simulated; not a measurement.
{"formula": "ScAu2", "space_group": "I4/mmm", "property": "relaxed structure and ground state", "method": {"name": "AM05", "program": "VASP 6.6.1", "in_general": "The crystal is relaxed with density functional theory in VASP, a plane-wave PAW code, using AM05, a GGA functional, with spin. DFT starts from a learned potential's guess (PET-MAD or PET-OMat) where that lies near the starting structure, and from the starting structure too where the guess goes far. A few collinear magnetic orders are tried wherever a moment survives, and the relaxation keeps the starting symmetry unless such an order lowers it. All this is at 0 K, for perfectly ordered crystals, without zero-point energy, spin–orbit coupling, a Hubbard U or long-range dispersion forces. VASP gives the energies, forces and stresses, and our own optimiser moves the atoms and the cell, with the stress corrected for the finite cutoff."}, "values": {"volume_Å3_per_atom": 17.8, "density_g_per_cm3": 13.65, "formation_energy_eV_per_atom": -0.83, "band_gap_eV": 0.0, "magnetic_order": "none"}, "structure": {"cell": {"a": 3.504, "c": 8.697}, "sites": [["Sc", "2a", 0, 0, 0], ["Au", "4e", 0, 0, 0.3364]], "relaxed_in": "AM05", "starting_structure": "a calculated one from the Materials Project", "before_relaxation": {"space_group": "I4/mmm", "cell": {"a": 3.544, "c": 8.777}, "sites": [["Sc", "2a", 0, 0, 0], ["Au", "4e", 0, 0, 0.3369]]}}, "notes_on_the_results": {"notes": ["Relaxed ScAu₂: space group I4/mmm, 3 atoms in the primitive cell, 17.80 Å³ per atom, 13.65 g/cm³", "Neighbours: Sc has 10 Au (8 at 2.86 and 2 at 2.93 Å) and 4 Sc at 3.50 Å. Au has 5 Au (1 at 2.85 and 4 at 2.90 Å) and 5 Sc (4 at 2.86 and 1 at 2.93 Å).", "Formation energy: −0.830 eV per atom, from hcp Sc (space group P6_3/mmc) and fcc Au (space group Fm-3m).", "Magnetism: no moments. No lower state came from starting with parallel spins.", "Band gap (AM05): none, so it is a metal. The density of states at the Fermi level, averaged over about 0.1 eV, is 0.35 per eV per atom."]}, "run_times": {"this_calculation": ["VASP, AM05 single point, 3 runs (3 atoms, light settings): from 15 s (75 k-points, spin-polarised) to 26 s (512 k-points, spin-polarised) on 16 vCPUs, summing to 63 s.", "The learned potential PET-OMat, finite-difference Hessian to precondition DFT's relaxation, 2 runs (3 atoms): 8 to 9 s each on 4 vCPUs.", "VASP, AM05 relaxation, 2 runs (3 atoms): 58 s (400 k-points, 3 steps) and 2.3 min (2,025 k-points, 4 steps) on 16 vCPUs (AMD EPYC).", "VASP, AM05 single point with band energies (3 atoms, 864 k-points, bands at 184 k-points): 40 s on 16 vCPUs (AMD EPYC).", "Together these used 81 vCPU-minutes."]}}